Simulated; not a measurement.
{"formula": "Ba2AuSb3", "space_group": "Fmmm", "property": "orbital make-up of the electronic states", "method": {"name": "r²SCAN+rVV10, with Löwdin's projections of the states", "program": "our DFT code", "known_error": "In our tests on 61 crystals, our DFT code and VASP agreed within 0.05 eV on a centre and 1 point on a share nine times in ten, but another choice of orbitals often changes a share by 10 to 60% of itself, and typically moves a centre by 0.1 eV, or by 0.3 for an early metal's d and 0.7 for a metal's p."}, "notes": ["Our DFT code projects the states on free atoms' orbitals, made orthogonal by Löwdin's method, and our own script averages over energy, so counts and shares are approximate.", "A shell's centre is the mean energy of the middle 80% of its filled states, over all its element's atoms, and its marks are the means around their 10% and 90% points. Its count includes its share of the bonds, so a formally empty shell has one too.", "Energies are from the Fermi level, and states are counted down to −12 eV, or −17 for Ba 5p, Sb 5s and Sb 5p. A shell may have gaps between its marks, so its centre is a mean and needn't be a level. Weight in a distant band can pull a mark far out, and the centre too.", "Densities of states are of both spins, and are converged to about 5%, except beside narrow peaks and in dips. Those at the Fermi level are averaged over about 0.1 eV, so beside a steep edge they take in its tail.", "The rest of the states lies in shells that aren't named, such as most elements' outer s, or in no orbital, as between the atoms. Most metals' empty p shells aren't projected on, so their neighbours' counts and shares take in part of that weight.", "The empty d shell of Ba is projected on for the shares, and not for the counts.", "The d shell of Ba is wide enough to take in part of the neighbours' states, so its weight at the Fermi level can be too high.", "These states are calculated without spin–orbit coupling, which would split Au 5d, Ba 5p and Sb 5p."], "values": {"filled_shells": {"Ba 5p": {"electrons_per_atom": 6.0, "centre_eV": -13.92, "lower_mark_eV": -14.1, "upper_mark_eV": -13.6}, "Au 5d": {"electrons_per_atom": 9.7, "centre_eV": -4.84, "lower_mark_eV": -5.7, "upper_mark_eV": -3.6}, "Sb 5s": {"electrons_per_atom": 1.8, "centre_eV": -9.3, "lower_mark_eV": -10.8, "upper_mark_eV": -4.5}, "Sb 5p": {"electrons_per_atom": 4.0, "centre_eV": -2.58, "lower_mark_eV": -6.2, "upper_mark_eV": -0.7}}, "states_at_the_fermi_level_per_eV_per_atom": 0.31, "mean_states_per_eV_per_atom_in_ranges_from_the_fermi_level": {"−1.5 to 0 eV": 0.52, "−0.3 to 0 eV": 0.33, "0 to 0.3 eV": 0.34, "0 to 1.5 eV": 0.43}, "shares_at_the_fermi_level_percent": {"Sb 5p": 61, "Ba 5d": 18, "Sb 5s": 9, "Au 5d": 2, "the rest": 9}, "states_at_the_fermi_level_per_eV_per_atom_of_its_element": {"Ba 5d": 0.17, "Au 5d": 0.047, "Sb 5s": 0.055, "Sb 5p": 0.38}}, "structure": {"cell": {"a": 9.617, "b": 10.39, "c": 16.215}, "sites": [["Ba", "8f", 0.25, 0.25, 0.25], ["Ba", "8g", 0.2418, 0, 0], ["Au", "8i", 0, 0, 0.3253], ["Sb", "8i", 0, 0, 0.1614], ["Sb", "16m", 0, 0.2204, 0.4114]], "relaxed_in": "r²SCAN+rVV10", "starting_structure": "a calculated one from the Alexandria database"}, "ground_state": {"method": "r²SCAN+rVV10", "program": "our DFT code", "energy_above_hull_meV_per_atom": 87, "magnetic_order": "none"}, "notes_on_the_results": {"notes": ["Within 1.5 eV of the Fermi level the density of states, per eV and atom and averaged over about 0.1 eV, is highest (0.75) at −1.30 eV. It stays above half of that from −2.38 to −0.23 eV, which reaches beyond those 1.5 eV. Within 1.5 eV of the Fermi level it is lowest (0.16) at +0.45 eV."]}, "run_times": {"this_property": ["Our DFT code, r²SCAN+rVV10 single point with density of states, 2 runs (12 atoms, 6×6×6 k-mesh, 10×10×10 k-mesh for the density of states): 32 to 40 s each on 16 vCPUs (AMD EPYC).", "Of these, the runs added for the analysis of the shells (methods run: r²SCAN+rVV10) used 11 vCPU-minutes.", "Of these, the runs added for the analysis of the Fermi level (methods run: r²SCAN+rVV10) used 8.5 vCPU-minutes.", "A calculation may also rest on runs that weren't added for it."]}}